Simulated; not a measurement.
{"property": "adsorption energy", "adsorbate": "SiH2Cl2", "adsorbate_name": "dichlorosilane", "adsorbate_formula": "H2Cl2Si", "surface": "TiN(111), with a full layer of O in the places of the next N, and H on one O in three", "series": ["Adsorption of the chlorosilanes on TiN(111), with a full layer of O in the places of the next N, and H on one O in three, changing the number of Cl", "Adsorption of the disubstituted silanes, SiH2X2, on TiN(111), with a full layer of O in the places of the next N, and H on one O in three, changing the group X", "Adsorption of SiH2Cl2 on the metals, nitrides and oxides that meet in selective deposition, changing the surface", "Adsorption of SiH2Cl2 on TiN(111), changing how the surface is ended"], "definition": "The energy of the slab with one adsorbate, less those of the relaxed clean slab and the free adsorbate, so that a negative one means binding. It has no zero-point, thermal or spin–orbit term.", "method": "Plane-wave PAW DFT, with a dipole correction and Gaussian smearing of 0.2 eV, extrapolated to none. r²SCAN+rVV10 relaxed the slabs at a cutoff of 570 eV with a shifted 2×2 mesh, and their energies are single points with a shifted 3×3 mesh. rev-vdW-DF2 and vdW-DF2 each relaxed the lowest structure and its references again, with no search of its own (so a looser form may be lower in it) and with the slab scaled to its own lattice, at 510 eV (570 for vdW-DF2). The free adsorbate is in a box, at Γ with 0.01 eV of smearing. The DFT code's cutoffs are the middle of a smooth edge, and its single points have its search for lower electronic states. The slab's runs have no spin.", "slab": "The slab was cut from the bulk crystal, with 7 atomic layers, of which 4 are Ti. The lowest 3 are held at the bulk's places. A held layer of O covers its back. Its cell has 48 Ti, 36 N, 24 O and 4 H, and one adsorbate on one side, which is 1.08 per nm².", "search": "The learned potential PET-MAD with D3 and another learned potential proposed poses from 208 starts and 48 further moves. DFT took a few steps in 10 trials, and went on to relax 4. The search was for the whole molecule, and didn't look for its reactions, whose products may lie much lower. Starts were put in contact, so a barrier may lie between the gas and a structure here.", "known_errors": "This sort of face wasn't checked against measurements. On others r²SCAN+rVV10 mostly bound small adsorbates too strongly, with mean errors of 23% for atoms, radicals and CO on bare metals, 31% for other molecules there and 41% on bare conducting compounds. Against the RPA on its own structures, on Cu, Ru, Mo and TiN, r²SCAN+rVV10 bound molecules more strongly by 0.42 eV on average (44%, in 38 cases), and atoms and radicals by 0.45 eV (12%, in 17). rev-vdW-DF2 did so by 21% and 13%. In 70 random cases, two searches that were at least as thorough as this one differed by over 0.05 eV in five (by up to 1.2 eV, or about 50%), and in a sixth only one of them found a minimum with the molecule whole. So a lower structure is missed in a few per cent or more. In 25 cases, 1.3 to 2 times the area moved the energy by 0.02 eV on average (1%), and 0.19 at most. On ten metallic faces two more held layers moved CO's and O's energies by 0.06 eV on average (2%), and by 0.13 at most.", "notes": ["The full, ordered layer is an idealised ending."], "adsorption_energy_eV": {"r²SCAN+rVV10": -0.47, "rev-vdW-DF2": -0.43, "vdW-DF2": -0.45}, "agreement": "The 3 functionals agree on the sign. They span 0.04 eV, or 9% of r²SCAN+rVV10's value.", "in_r²SCAN+rVV10": {"geometry": {"about": "A bond here is a distance within 0.4 Å of the sum of two covalent radii, or 0.3 Å with H.", "binding": "No atom of it is within bonding distance of the surface, and it has no ordinary hydrogen bond.", "pair_that_comes_nearest_to_a_bond_ang": {"adsorbate Cl to surface H": 2.62}, "height_of_its_lowest_Cl_over_the_outermost_O_ang": 2.89, "its_most_changed_bonds_free_and_adsorbed_ang": {"Si–Cl": [[2.04, 2.049], [2.04, 2.048]], "Si–H": [[1.473, 1.471], [1.473, 1.474]]}, "largest_move_in_the_slab_but_for_H_ang": {"Ti": 0.01}, "shortest_distance_to_its_periodic_images_ang": 6.98}, "parts_of_the_energy_eV": {"straining_the_slab": 0.01, "straining_the_adsorbate": 0.0, "joining_the_two_in_those_shapes": -0.48}, "rVV10's_term_within_the_whole_eV": -0.29, "bader_charges_e": {"net_on_the_adsorbate's_atoms": 0.01}, "dipole_of_the_free_adsorbate_debye": 1.12, "work_function_clean_and_covered_eV": [3.53, 3.55], "vibrations": {"about": "Harmonic and unscaled. The slab is fixed. Modes against the surface are rough, and those under 100 cm⁻¹ aren't listed.", "free_per_cm": [2277, 2264, 956, 874, 713, 596, 584, 522, 186], "adsorbed_per_cm": [2285, 2258, 949, 873, 716, 598, 570, 512, 182], "change_of_zero_point_energy_on_adsorption_eV": 0.02}, "other_relaxed_structures": [{"binding": "No atom of it is within bonding distance of the surface. It accepts 1 hydrogen bond.", "energy_from_the_same_zero_eV": -0.47}], "structure": {"about": "In Å, from the slab's nearest atom, with z along the outward normal.", "cell_ang": [[10.347, 0.0, 0.0], [-5.174, 8.961, 0.0], [0.0, 0.0, 31.0]], "adsorbate": ["Si 0.00 2.05 3.22", "H 0.01 1.60 4.62", "H 0.01 0.94 2.25", "Cl 1.67 3.19 2.93", "Cl -1.70 3.16 2.95"], "nearest_atoms_of_the_slab": ["O 0.00 0.00 0.00", "H -2.59 1.57 1.07", "H 2.58 1.57 1.07", "O 0.00 2.98 0.01", "O 2.59 4.48 0.00", "O -2.59 4.48 0.00", "O 2.59 1.50 0.11", "O -2.59 1.50 0.11", "Ti 0.79 1.50 -1.03", "H 0.00 5.95 1.08", "Ti -1.68 -0.06 -1.02"]}}, "as_the_other_functionals_relaxed_it": {"rev-vdW-DF2": {"lattice_longer_by_percent": 0.1, "binding": "No atom of it is within bonding distance of the surface. It accepts 2 hydrogen bonds.", "distance_from_its_H_to_O_ang": 2.44}, "vdW-DF2": {"lattice_longer_by_percent": 2.5, "binding": "No atom of it is within bonding distance of the surface. It accepts 2 hydrogen bonds.", "distance_from_its_Cl_to_Ti_ang": 4.17}}, "orbital_levels_from_the_vacuum_eV": {"about": "An empty level within 1.2 eV of the vacuum is left out.", "r²SCAN+rVV10": {"free_adsorbate": {"highest_filled": -8.08}}}, "runs_below": "They are those on the slab with its adsorbate, and any that ran out of memory. The references' had like inputs, and are left out with their warnings. The first steps were stopped after six on purpose, which the DFT code can call a failure.", "run_times": ["relaxations with a learned potential, and not DFT (117 atoms): 21 s on one shared H100.", "search for poses with the learned potential PET-MAD-S 1.6.0 and D3 (117 atoms): 1,158 s on 16 vCPUs (AMD EPYC).", "r²SCAN+rVV10 first steps from several poses in the DFT code, 3 runs (117 atoms): 467 to 1,155 s each on 8 vCPUs (AMD EPYC).", "r²SCAN+rVV10 relaxation (117 atoms): 87 s on 8 vCPUs (AMD EPYC).", "r²SCAN+rVV10 forces at displaced structures, for vibrations, in the DFT code (117 atoms): 3,061 s on 8 vCPUs (AMD EPYC).", "run in the DFT code that needed more memory, 2 runs: 444 to 795 s each on 8 vCPUs (AMD EPYC).", "r²SCAN+rVV10 single point (117 atoms): 454 s on 16 vCPUs (AMD EPYC).", "r²SCAN+rVV10 single point, 3 runs (117 atoms): 589 to 647 s each on 8 vCPUs (AMD EPYC).", "rev-vdW-DF2 relaxation (117 atoms): 318 s on 8 vCPUs (AMD EPYC).", "rev-vdW-DF2 single point (117 atoms): 141 s on 8 vCPUs (AMD EPYC).", "vdW-DF2 relaxation (117 atoms): 682 s on 8 vCPUs (AMD EPYC).", "vdW-DF2 single point (117 atoms): 136 s on 16 vCPUs (AMD EPYC)."]}